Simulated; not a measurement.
{"formula": "C20H14N2O8", "space_group": "P-1", "property": "Bader charges", "method": {"name": "r²SCAN+rVV10, with Bader's analysis of the density", "program": "our DFT code", "known_error": "In our tests on over 100 crystals, our DFT code's and VASP's mean charges of an element differed by 0.01 e in the median, and by about 0.3 e at most, in perchlorates, where our DFT code's match a calculation with all the electrons."}, "notes": ["Sites are numbered by element in the order of the structure's list, and are given only where an element's atoms differ by 0.05 e or more.", "A Bader charge is not an oxidation state: in a salt it's usually smaller, and in an alloy it also counts how the atoms share the space.", "Our own script averages the atoms' charges, and gives any maximum of the density on a bond between two like atoms of a non-metal or metalloid to those atoms."], "caution": "The crystal's structure or ground state is in some doubt; see the notes after the results.", "values": {"mean_charges_e": {"C": 0.44, "H": 0.28, "O": -1.25, "N": -1.38}, "charges_of_unlike_sites_e": {"C1": 0.01, "C2": 0.9, "C3": -0.02, "C4": 1.0, "C5": 0.47, "C6": 0.0, "C7": 0.65, "C8": 0.92, "C9": 0.01, "C10": 0.5, "H1": 0.17, "H2": 0.12, "H3": 0.09, "H4": 0.67, "H5": 0.56, "H6": 0.19, "H7": 0.14}, "mean_basin_volumes_Å3": {"C": 8.9, "H": 4.3, "O": 17.7, "N": 13.5}}, "structure": {"cell": {"a": 3.629, "b": 10.012, "c": 12.196, "alpha": 67.95, "beta": 83.53, "gamma": 84.18}, "sites": [["C", "2i", 0.034, 0.2123, 0.2861], ["C", "2i", 0.0462, 0.659, 0.321], ["C", "2i", 0.0966, 0.9774, 0.4589], ["C", "2i", 0.1134, 0.7295, 0.1888], ["C", "2i", 0.1142, 0.29, 0.1677], ["C", "2i", 0.1684, 0.0673, 0.3347], ["C", "2i", 0.2879, 0.5373, 0.3171], ["C", "2i", 0.3677, 0.6018, 0.1907], ["C", "2i", 0.3788, 0.0071, 0.2588], ["C", "2i", 0.4502, 0.0898, 0.1403], ["H", "2i", 0.015, 0.4016, 0.1253], ["H", "2i", 0.1345, 0.7344, 0.6615], ["H", "2i", 0.2092, 0.8664, 0.4832], ["H", "2i", 0.2754, 0.3869, 0.4774], ["H", "2i", 0.3796, 0.2961, 0.0092], ["H", "2i", 0.3846, 0.9501, 0.9219], ["H", "2i", 0.4926, 0.8962, 0.2929], ["O", "2i", 0.005, 0.8409, 0.1117], ["O", "2i", 0.1418, 0.3043, 0.6015], ["O", "2i", 0.4095, 0.4147, 0.3936], ["O", "2i", 0.4344, 0.4323, 0.8861], ["N", "2i", 0.3186, 0.2281, 0.0985]], "relaxed_in": "r²SCAN+rVV10", "starting_structure": "a measured one from the Crystallography Open Database"}, "ground_state": {"method": "r²SCAN+rVV10", "program": "our DFT code", "energy_above_hull_meV_per_atom": 295, "magnetic_order": "none"}, "notes_on_the_results": {"notes": ["The remaining notes are on the crystal's structure and ground state.", "Its volume ends 6% smaller than in the measured structure from which it began. The calculation leaves out thermal and zero-point expansion.", "In our tests on crystals of molecules, so narrow a gap in r²SCAN+rVV10 was typically 25 to 40% narrower than HSE06's, which may itself be too narrow."]}, "run_times": {"this_property": ["Our DFT code, r²SCAN+rVV10 single point with Bader charges (44 atoms, 108 k-points): 34 s on 16 vCPUs (Intel Xeon)."]}}